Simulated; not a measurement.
{"formula": "BiNiPtO6", "space_group": "P4_2nm", "property": "refractive index and optical absorption", "method": {"name": "r²SCAN+U by independent particles, moved to HSE06's gap, without excitons, local fields, phonons or spin–orbit coupling", "program": "dft", "known_error": "We have no test on magnets, and in our tests on 54 other crystals with direct gaps over 1.2 eV, it missed the refractive index measured below the gap by 3% on average."}, "notes": ["Spin–orbit coupling, which is left out, may change the gap and this spectrum.", "The onsets share the error of HSE06's gap. In our tests on 44 magnetic insulators of 3d metals, HSE06 missed the measured gap, mostly an edge of absorption, by 0.7 eV on average, and was usually too wide.", "The remaining notes are on the crystal's structure and ground state.", "In our tests on oxides of divalent Mn or Ni, the gap in r²SCAN with a U was mostly too narrow, by up to 1.8 eV.", "r²SCAN+U can choose the wrong magnetic order, or give one to a crystal that really has none."], "caution": "Some of these results are doubtful; see the notes after them.", "values": {"refractive_index_at_long_wavelengths": 3.49, "electronic_permittivity": 12.2, "refractive_index_at_589_nm": 3.26, "refractive_index_at_589_nm_by_polarisation": {"across c": 3.37, "along c": 3.16}, "birefringence_at_long_wavelengths": 0.288, "birefringence_at_589_nm": 0.209, "abbe_number": null, "onset_of_direct_absorption_at_1_per_μm_eV": 1.01, "onset_above_band_gap_eV": 0.08, "onset_of_direct_absorption_at_10_per_μm_eV": 1.03, "direct_absorption_at_589_nm_per_μm": 29, "efficiency_of_an_ideal_solar_cell_0.5_μm_thick_by_direct_absorption_percent": 28.0}, "structure": {"cell": {"a": 4.673, "c": 9.587}, "sites": [["Bi", "2a", 0, 0, 0], ["Ni", "2a", 0, 0, 0.3327], ["Pt", "2a", 0, 0, 0.6681], ["O", "4c", 0.182, 0.182, 0.5031], ["O", "4c", 0.195, 0.195, 0.8241], ["O", "4c", 0.2052, 0.2052, 0.1737]], "relaxed_in": "r²SCAN+U (U = 2.4 eV on Ni)", "starting_structure": "a calculated one from the Alexandria database"}, "ground_state": {"method": "r²SCAN+U", "program": "dft", "energy_above_hull_meV_per_atom": 62, "magnetic_order": "antiferromagnetic"}, "notes_on_the_results": {"notes": ["Every transition is moved up by 0.73 eV, which makes the least direct gap 1.01 eV, as in HSE06. The band gap in HSE06 is 0.93 eV, and without phonons nothing is absorbed between the two.", "The transition across r²SCAN+U's least direct gap is weak: its Kane energy 2|p|²/m is 0.02 eV, as a mean over polarisations (0.02 across c and 0.00 along c). That is summed over the 2 transitions within about 0.03 eV of the lowest. No transition at that point up to 3.0 eV higher has a mean Kane energy of 1 eV. But absorption is strong just above that gap, so the transition across the least direct gap doesn't describe the edge.", "Up to 8 eV, the mean ε₂, smoothed by 0.1 eV, has peaks of 16 at 1.1 eV, 6.0 at 2.2 eV and 6.4 at 4.2 eV.", "Light of 589 nm lies above the direct gap, so the index there is the real part of a complex one, which we haven't tested and which can change fast with the wavelength. The mean index rises by 0.1869 from 656 to 486 nm, for an Abbe number of 11.8, which doesn't count, since the crystal absorbs at or near those wavelengths.", "Sunlight (AM1.5G) offers 51.9 mA/cm² above the band gap of 0.93 eV, of which a film 500 nm thick on a mirror, with no reflection at its front, absorbs 47.8 by direct transitions. With only the radiative loss of a perfect absorber with that gap, a film's efficiency would be 28.0%. That is as uncertain as the absorption near the edge.", "The shift exceeds the gap that it corrects, so the strength of the absorption near the edge is uncertain. Where that absorption is strong, the index is uncertain too, even at long wavelengths. In a magnet one shift for all transitions is crude, and those within an ion's own shell, which colour many such crystals, are missing. With Bi, spin–orbit coupling could lower the edge by anything from almost nothing to about 1.2 eV, and no value from this spectrum is corrected for that. If p, d or f levels of Bi and Pt form a band edge, spin–orbit coupling mixes them, which can brighten a weak or forbidden transition, though not one that parity forbids.", "HSE06 can hold up moments and open a false gap in a compound of a 4d or 5d metal that is really a metal, as many ruthenates and molybdates are.", "The remaining notes are on the crystal's structure and ground state.", "The ground state's band edges weren't searched for again with spin–orbit coupling, so its gap with that may be too wide."]}, "run_times": {"this_property": ["HSE06 single point with band energies, 2 runs (36 atoms, 32 k-points, bands at 5 k-points, spin-polarised): 95 s to 1.7 min each on 32 vCPUs (AMD EPYC).", "PBEsol+U single point, 6 runs (36 atoms, 9 k-points, spin-polarised): 21 to 33 s each on 4 vCPUs (AMD EPYC), summing to 2.7 min.", "PBEsol+U search for the lowest filling of the orbitals (36 atoms, 9 k-points, spin-polarised, light settings): 62 s on 4 vCPUs (AMD EPYC).", "r²SCAN+U single point with independent-particle optics (36 atoms, 243 k-points, 310 bands, k·p interpolation between the k-points, spin-polarised): 3.6 min on 16 vCPUs (AMD EPYC).", "r²SCAN+U single point with independent-particle optics (36 atoms, 243 k-points, 1 k-point for the optics, 81 empty bands, spin-polarised): 99 s on 16 vCPUs (AMD EPYC).", "Together these used 3.4 vCPU-hours."]}}